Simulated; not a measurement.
{"formula": "Th7Rh3", "space_group": "P6_3mc", "property": "relaxed structure and ground state", "method": {"name": "r²SCAN", "program": "dft", "spin_orbit_shift_from": {"band gap": "r²SCAN+SOC", "formation energy": "r²SCAN+SOC"}, "in_general": "The crystal is relaxed with density functional theory in a plane-wave PAW code, using r²SCAN, a meta-GGA functional, with spin. DFT starts from a learned potential's guess (PET-MAD or PET-OMat) where that lies near the starting structure, and from the starting structure too where the guess goes far. A few collinear magnetic orders are tried wherever a moment survives, and the relaxation keeps the starting symmetry unless such an order lowers it. All this is at 0 K, for perfectly ordered crystals, without zero-point energy, spin–orbit coupling, a Hubbard U or long-range dispersion forces."}, "notes": ["Thorium has no stable isotope, so this crystal is radioactive."], "structure": {"cell": {"a": 9.999, "c": 6.303}, "sites": [["Th", "2b", "1/3", "2/3", 0], ["Th", "6c", 0.1276, 0.8724, 0.1743], ["Th", "6c", 0.4573, 0.5427, 0.4707], ["Rh", "6c", 0.1855, 0.8145, 0.726]], "relaxed_in": "r²SCAN", "starting_structure": "a measured one from the Crystallography Open Database", "before_relaxation": {"space_group": "P6_3mc", "cell": {"a": 10.028, "c": 6.293}, "sites": [["Th", "2b", "1/3", "2/3", 0], ["Th", "6c", 0.126, 0.874, 0.19], ["Th", "6c", 0.456, 0.544, 0.47], ["Rh", "6c", 0.185, 0.815, 0.75]]}}, "values": {"volume_Å3_per_atom": 27.29, "density_g_per_cm3": 11.76, "formation_energy_eV_per_atom": -0.608, "cohesive_energy_eV_per_atom": 6.4, "band_gap_eV": 0.0, "formation_energy_with_spin_orbit_eV_per_atom": -0.621, "band_gap_with_spin_orbit_eV": 0.0, "magnetic_order": "none"}, "measured": ["Measured at an unlisted temperature: a = 10.028 Å and c = 6.293 Å (Ferro and Rambaldi, Acta Crystallographica 14, 1094, 1961; COD 2310902). The relaxed volume is 0.4% smaller. In the measured cell, the relaxed fractional coordinates put every atom within 0.09 Å of its measured place."], "notes_on_the_results": {"notes": ["Relaxed Th₇Rh₃: space group P6_3mc, 20 atoms in the primitive cell, 27.29 Å³ per atom, 11.76 g/cm³", "Neighbours: Th1 has 3 Rh at 3.09 Å and 12 Th at 3.63 to 3.97 Å. Th2 has 4 Rh (2 at 2.87, 1 at 3.00 and 1 at 3.62 Å) and 11 Th at 3.63 to 3.85 Å. Th3 has 4 Rh (2 at 2.87 and 2 at 3.58 Å, the nearest two 101° apart) and 11 Th at 3.48 to 3.97 Å. Rh has 9 Th (6 at 2.87 to 3.09 and 3 at 3.58 to 3.62 Å).", "Formation energy: −0.608 eV per atom, from fcc Th (space group Fm-3m) and fcc Rh (space group Fm-3m).", "Cohesive energy: 6.40 eV per atom, from free atoms. The elements' own are Th 5.94, Rh 5.44. Th's measured enthalpy of sublimation is 6.2 eV (the OECD NEA's Chemical Thermodynamics). The method's error in an element's own can carry over to a compound's. The calculated values leave out spin–orbit coupling, which lowers the cohesive energy of this crystal by 0.04 eV per atom, to 6.36. That estimate combines the change in its formation energy with those in the elements' own cohesive energies.", "Magnetism: no moments. No lower state came from starting with parallel or opposed spins.", "Band gap (r²SCAN): none, so it is a metal. The density of states at the Fermi level, averaged over about 0.1 eV, is 1.04 per eV per atom.", "In r²SCAN it is a metal with spin–orbit coupling and without it. The coupling raises the density of states at the Fermi level by 0.02 per eV per atom, to 1.06.", "In r²SCAN the coupling lowers the formation energy by 0.013 eV per atom, to −0.621."]}, "run_times": {"this_calculation": ["r²SCAN single point, 2 runs (20 atoms): 36 s (96 k-points, light settings) and 2.5 min (36 k-points, spin-polarised) on 4 vCPUs (AMD EPYC).", "r²SCAN single point, 10 runs (20 atoms): from 22 s (200 k-points) to 2.0 min (96 k-points, spin-polarised, light settings) on 16 vCPUs, summing to 11 min.", "r²SCAN relaxation (20 atoms, 96 k-points, 7 steps): 51 s on 16 vCPUs (AMD EPYC).", "r²SCAN single point with band energies (20 atoms, 112 k-points, bands at 72 k-points): 69 s on 16 vCPUs (Intel Xeon).", "r²SCAN single point with density of states (20 atoms, 45 k-points, 360-point k-mesh for the density of states): 25 s on 16 vCPUs (AMD EPYC).", "r²SCAN+SOC single point with density of states (20 atoms, 45 k-points, 360-point k-mesh for the density of states): 99 s on 16 vCPUs (AMD EPYC).", "Together these used 4.1 vCPU-hours."]}}